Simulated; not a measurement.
{"reaction": "[Sc(H₂O)₇]³⁺ + C₄H₄O₆²⁻ ⇌ [Sc(C₄H₄O₆)(H₂O)₄]⁺ + 3 H₂O", "what": "Binding of C₄H₄O₆²⁻, to give Sc(III) with 1 × L-tartrate, at a net charge of +1", "ligand": {"name": "L-tartrate", "as_a_neutral_molecule": "C₄H₆O₆", "SMILES_without_its_movable_protons,_and_with_its_donors_numbered": "[O-:2]C(=[O:3])[C@H]([O-:1])[C@@H]([O-:6])C([O-:4])=[O:5]"}, "about": "An equilibrium in water at 25 °C and infinite dilution, of the sort that decides what wet etches, cleans and polishes dissolve and keep in solution. A complex here has one central atom, and is given in its lowest form found, with whatever number of bound waters that has. Ions and ligands are crossed to fill series, so many of these species would really precipitate, polymerise or react further, or form too slowly to be seen, and none of that is considered.", "series": ["Binding of C₄H₄O₆²⁻, to give M(III) with 1 × L-tartrate, at a net charge of +1", "Binding of L, with a charge of −2, to give Sc(III) with 1 × L, at a net charge of +1", "Binding of C₄H₄O₆²⁻, to give Sc(III) with n × L-tartrate, at a net charge of +3 − 2n"], "method": {"solvent": "There are two models of the water, both inside a continuum. The fuller one gives each solute 12 explicit outer waters, beyond any that are bound to its centre. The other has no outer waters. The continuum has no hydrogen bonds, and hydrates small or highly charged ions too weakly, so without outer waters a reaction that neutralises charge is often too favourable by many powers of ten.", "structures": "The learned potential OrbMol-v2, with a cheap continuum and corrections from DFT, searched the number of bound waters, the donors, the protons' places, the shape and the conformation. The lowest forms were then relaxed in B3LYP-D4 by PySCF, in C-PCM water with SMD's radii, with def2-SVP on H to F, def2-TZVP on heavier atoms (less the main groups' f functions), and diffuse functions on N, chalcogens and halogens. They were ranked by their free energy in ωB97M-V, the main method, less 8 kJ/mol for each bound water, which is our estimate of its gain from outer waters. The lowest was given outer waters, as were any close second and any likely form with one or two more bound waters, which may last only among outer ones. The lowest of those was then taken, by that method and the potential's vibrations, or by DFT's own where those were in doubt. It's used in every method. The model with no outer waters uses the form from which that cluster was begun, which needn't be its own lowest. Except under its clusters, a species is described below as it is with no outer waters.", "outer_waters": "The learned potential searched about 250 arrangements of the outer waters on that form, and B3LYP-D4 relaxed the whole of the likeliest cluster in which the solute keeps its protons and ligands. Its vibrations are from one-sided differences of DFT's forces, less the potential's estimate of their anharmonic error. A solute X has the chemical potential of X(H₂O)₁₂, less that of (H₂O)₁₂ at a twelfth of the liquid's concentration. One minimum so stands for the liquid's many arrangements. Bound waters may come off as it relaxes, which leaves more than 12 outer ones, and those further ones are subtracted at water's own chemical potential. The solute's conformation isn't searched again among the waters, so it may keep an inner hydrogen bond that they would really open. A free ligand, or an ion with only water's ligands, usually has the mean of two or three independent searches. Any CCSD(T) value with outer waters is ωB97M-V's, plus what CCSD(T) changes in the reaction without them, in which each proton is for this counted as H₃O⁺ less H₂O. There is none if a species has another form among the waters.", "free_energies": "All methods share the terms for nuclear motion: a rigid rotor with B3LYP-D4's unscaled harmonic vibrations, from differences of its forces, with Grimme's free-rotor entropy for modes under about 100 cm⁻¹. Small imaginary wavenumbers, which waters' nearly free turns often give, count as real. The terms include the spin's multiplicity and the symmetry number, which for a complex and its clusters is that of its donors on the nearest ideal polyhedron, halved if it's chiral and its ligand isn't. A linear complex has the whole molecule's, if that is larger. Other forms, conformers and orbital degeneracy aren't counted. Solutes are at 1 mol/L, and water is the pure liquid.", "energies": "Final energies are single points by PySCF, in the def2-TZVPD basis with density fitting, in SMD's continuum of water at 25 °C, with SMD18's radii for Br and I and at least 2 Å for each metal. Elements past Kr have def2's scalar-relativistic core potentials, and there is no other relativity, no spin–orbit coupling and no counterpoise correction. The second continuum is C-PCM, with 1.2 times the van der Waals radii (1.32 Å for H, and at least 2.4 Å for metals) and no surface tensions. The values in a vacuum are on the same structures. There most ions with two or more negative charges don't bind their last electrons, which only the basis holds in.", "water": "With outer waters, a water molecule's chemical potential is the step from (H₂O)₁₂ to (H₂O)₁₃, by the means of about 16 searches of each. Without them, it's that of one molecule in the continuum, at 55.34 mol/L.", "properties": "Charges, spins and Wiberg's bond orders are of ωB97M-V's orbitals in SMD, in intrinsic atomic orbitals that are built on the free atoms' Hartree–Fock orbitals. The frontier levels are that calculation's too, where the lowest empty one is often a diffuse state, and the dipole is about the centre of mass.", "tests": "Of 464 species that were searched again with twice the starts, 13 came out over 14 kJ/mol lower with outer waters, which is 2.5 powers of ten in a constant, and 13 as much higher. The largest fall was 25 kJ/mol. Of 925 searches of outer waters on ions that had several, 1 ended over 25 kJ/mol above their middle one, or the lower of two. Such a stray is left out, but wouldn't be noticed in a complex with a ligand, which nearly always has only one. In 189 reactions with no outer waters, ωB97M-V/def2-QZVPPD was 2.9 kJ/mol from the main method on average (4.2% of their free energies' mean size). In 189 reactions with no outer waters, ωB97M-V by Psi4 was 0.9 kJ/mol from the main method on average (1.3% of their free energies' mean size).", "runs": "The runs below include those on rival forms, whose warnings needn't apply to the forms that are used."}, "results": [{"model": "with 12 outer waters", "equation": "[Sc(H₂O)₇]³⁺ + C₄H₄O₆²⁻ ⇌ [Sc(C₄H₄O₆)(H₂O)₄]⁺ + 3 H₂O", "known_error": "Against 553 binding constants that were measured, or follow from measured constants, ωB97M-V's values with 12 outer waters were 2.5 powers of ten off on average (50% of their mean size), with a mean error of +1.8. The other methods' average misses were: PBE0-D3(BJ) 3.3, r²SCAN-D4 2.9, CCSD(T) 2.5 (on 131). Between like-charged cases that differ only in the ion or the ligand, the 2741 changes were off by 67% of their measured mean size, and 92% of the 1754 of a power of ten or more had the right sign. Within one oxidation state, the 2708 changes were off by 67% of their measured mean size, and 92% of the 1736 of a power of ten or more had the right sign. The check of ωB97M-V, whose marks were 2 powers of ten, 50% and 85%, was missed. For the 80 with a ligand that we class, like this one, as binding by three or more donors, the mean error was +6.2, with a standard deviation of 4.0. For the 22 with this case's charges, the mean error was +1.6, with a standard deviation of 1.7. For the 7 with this ion, the mean error was +0.7, with a standard deviation of 2.4. For the 13 with this ligand, the mean error was +1.7, with a standard deviation of 2.1.", "scatter": "Independent searches of one solute's outer waters scatter by about 6 kJ/mol, which here is a standard deviation of about 1.4 in the value.", "log₁₀ K of binding": {"ωB97M-V": 7.3, "PBE0-D3(BJ)": 9.7, "r²SCAN-D4": 8.5}, "agreement": "The 3 methods agree in sign, and span 2.4, or 33% of ωB97M-V's value. They share the structures and the model of the water, whose errors aren't in that spread."}, {"model": "with no outer waters", "equation": "[Sc(H₂O)₇]³⁺ + C₄H₄O₆²⁻ ⇌ [Sc(C₄H₄O₆)(H₂O)₄]⁺ + 3 H₂O", "known_error": "Against 553 binding constants that were measured, or follow from measured constants, ωB97M-V's values with no outer waters were 9.3 powers of ten off on average (185% of their mean size), with a mean error of +9.3. The other methods' average misses were: PBE0-D3(BJ) 10.0, r²SCAN-D4 10.1, LC-ωPBE-D3(BJ) 10.4, CCSD(T) 9.1 (on 188). Between like-charged cases that differ only in the ion or the ligand, the 2741 changes were off by 121% of their measured mean size, and 93% of the 1754 of a power of ten or more had the right sign. Within one oxidation state, the 2708 changes were off by 120% of their measured mean size, and 93% of the 1736 of a power of ten or more had the right sign. The check of ωB97M-V, whose marks were 2 powers of ten, 50% and 85%, was missed. For the 80 with a ligand that we class, like this one, as binding by three or more donors, the mean error was +16.8, with a standard deviation of 9.9. For the 22 with this case's charges, the mean error was +14.4, with a standard deviation of 6.3. For the 7 with this ion, the mean error was +13.3, with a standard deviation of 3.9. For the 13 with this ligand, the mean error was +6.7, with a standard deviation of 3.4.", "log₁₀ K of binding": {"ωB97M-V": 18.8, "PBE0-D3(BJ)": 19.1, "r²SCAN-D4": 18.6, "LC-ωPBE-D3(BJ)": 19.7}, "agreement": "The 4 methods agree in sign, and span 1.1, or 6% of ωB97M-V's value. They share the structures and the model of the water, whose errors aren't in that spread.", "in_another_continuum": {"ωB97M-V in C-PCM": 30.0}}], "free_energy's_parts_kJ_per_mol": {"ωB97M-V energy in a vacuum": -2162.9, "ωB97M-V SMD solvation": 2097.2, "B3LYP-D4 nuclear motion, with spin and symmetry": -41.7, "total with no outer waters": -107.4, "ωB97M-V change to the model with outer waters": 65.8, "total with 12 outer waters": -41.6}, "species": [{"species": "[Sc(H₂O)₇]³⁺", "spin": "singlet", "coordination_number": 7, "shape": "capped octahedral", "bonds_to_the_centre": [{"donor": "H₂O", "B3LYP-D4_lengths_Å": [2.16, 2.173, 2.178, 2.189, 2.195, 2.199, 2.212], "ωB97M-V_bond_orders": [0.38, 0.36, 0.37, 0.35, 0.35, 0.35, 0.33]}], "ωB97M-V_charges_e": {"Sc": 1.55, "H₂O, on average": 0.21}, "most_positive_proton": {"on": "O", "ωB97M-V_charge_e": 0.447, "B3LYP-D4_bond_length_Å": 0.972}, "ωB97M-V_levels_eV": {"highest filled": -12.753, "lowest empty": 0.235}, "ωB97M-V_dipole_D": 4.63, "ωB97M-V_SMD_solvation_energy_kJ_per_mol": -1905.3, "B3LYP-D4_zero_point_energy_kJ_per_mol": 456.4, "symmetry_number": 3, "searched": {"relaxations by the learned potential": 264, "constitutions ranked by DFT": 11, "forms that DFT began to relax": 6}, "other_forms": [{"form": "[Sc(H₂O)₈]³⁺", "spin": "singlet", "shape": "square antiprismatic", "donors": {"H₂O": 8}, "free_energy_above_it_with_no_outer_waters_kJ_per_mol": {"ωB97M-V": 6.5, "PBE0-D3(BJ)": 12.3, "r²SCAN-D4": 4.6, "LC-ωPBE-D3(BJ)": 13.4}}, {"form": "[Sc(H₂O)₆]³⁺", "spin": "singlet", "shape": "octahedral", "donors": {"H₂O": 6}, "free_energy_above_it_with_no_outer_waters_kJ_per_mol": {"ωB97M-V": -2.6, "PBE0-D3(BJ)": -6.2, "r²SCAN-D4": 3.5, "LC-ωPBE-D3(BJ)": -10.1}}], "forms_compared_with_outer_waters": {"about": "Each is from its own search, and as DFT left it. Their free energies are by ωB97M-V and the learned potential's vibrations, and are unsure by about 10 kJ/mol. ", "forms": [{"form": "[Sc(H₂O)₇]³⁺", "spin": "singlet", "shape": "capped trigonal prismatic", "donors": {"H₂O": 7}, "free_energy_kJ_per_mol": 0}, {"form": "[Sc(H₂O)₈]³⁺", "spin": "singlet", "shape": "square antiprismatic", "donors": {"H₂O": 8}, "free_energy_kJ_per_mol": 9}]}, "its_clusters_with_outer_waters": [{"hydrogen_bonds_given_to_the_outer_waters": 12, "hydrogen_bonds_taken_from_them": 1, "ωB97M-V_charge_on_them_e": 0.93, "B3LYP-D4_bonds_to_the_centre_Å": {"H₂O": [2.141, 2.158, 2.164, 2.188, 2.199, 2.228, 2.256]}, "ωB97M-V_chemical_potential_less_that_with_no_outer_waters_kJ_per_mol": -60.4}, {"hydrogen_bonds_given_to_the_outer_waters": 13, "hydrogen_bonds_taken_from_them": 3, "ωB97M-V_charge_on_them_e": 0.87, "B3LYP-D4_bonds_to_the_centre_Å": {"H₂O": [2.143, 2.181, 2.2, 2.211, 2.22, 2.227, 2.238]}, "ωB97M-V_chemical_potential_less_that_with_no_outer_waters_kJ_per_mol": -45.9}]}, {"species": "C₄H₄O₆²⁻", "spin": "singlet", "the_ligands'_movable_protons_are_on": {"alcohol O": 2}, "most_positive_proton": {"on": "O", "ωB97M-V_charge_e": 0.388, "B3LYP-D4_bond_length_Å": 0.979}, "ωB97M-V_most_negative_donor's_charge_e": -0.76, "ωB97M-V_levels_eV": {"highest filled": -9.441, "lowest empty": 1.04}, "ωB97M-V_dipole_D": 1.06, "ωB97M-V_SMD_solvation_energy_kJ_per_mol": -818.2, "B3LYP-D4_zero_point_energy_kJ_per_mol": 233.3, "symmetry_number": 2, "searched": {"relaxations by the learned potential": 220, "constitutions ranked by DFT": 2, "forms that DFT began to relax": 2}, "its_clusters_with_outer_waters": [{"hydrogen_bonds_given_to_the_outer_waters": 0, "hydrogen_bonds_taken_from_them": 10, "ωB97M-V_charge_on_them_e": -0.6, "ωB97M-V_chemical_potential_less_that_with_no_outer_waters_kJ_per_mol": -13.2}, {"hydrogen_bonds_given_to_the_outer_waters": 0, "hydrogen_bonds_taken_from_them": 9, "ωB97M-V_charge_on_them_e": -0.59, "ωB97M-V_chemical_potential_less_that_with_no_outer_waters_kJ_per_mol": -13.2}, {"hydrogen_bonds_given_to_the_outer_waters": 0, "hydrogen_bonds_taken_from_them": 9, "ωB97M-V_charge_on_them_e": -0.6, "ωB97M-V_chemical_potential_less_that_with_no_outer_waters_kJ_per_mol": -10.6}]}, {"species": "[Sc(C₄H₄O₆)(H₂O)₄]⁺", "spin": "singlet", "coordination_number": 7, "shape": "pentagonal bipyramidal", "opposite_each_other": ["H₂O and carboxyl O of C₄H₄O₆"], "bonds_to_the_centre": [{"donor": "carboxyl O of C₄H₄O₆", "B3LYP-D4_lengths_Å": [2.052, 2.126], "ωB97M-V_bond_orders": [0.52, 0.44]}, {"donor": "alcohol OH of C₄H₄O₆", "B3LYP-D4_lengths_Å": [2.281], "ωB97M-V_bond_orders": [0.28]}, {"donor": "H₂O", "B3LYP-D4_lengths_Å": [2.182, 2.201, 2.212, 2.221], "ωB97M-V_bond_orders": [0.34, 0.34, 0.33, 0.34]}], "ωB97M-V_charges_e": {"Sc": 1.43, "C₄H₄O₆": -1.2, "H₂O, on average": 0.19}, "the_ligands'_movable_protons_are_on": {"alcohol O, bound to the centre": 1, "alcohol O": 1}, "most_positive_proton": {"on": "O", "ωB97M-V_charge_e": 0.445, "B3LYP-D4_bond_length_Å": 0.97}, "ωB97M-V_levels_eV": {"highest filled": -10.018, "lowest empty": 0.419}, "ωB97M-V_dipole_D": 30.37, "ωB97M-V_SMD_solvation_energy_kJ_per_mol": -534.0, "B3LYP-D4_zero_point_energy_kJ_per_mol": 499.6, "symmetry_number": 1, "searched": {"relaxations by the learned potential": 264, "constitutions ranked by DFT": 32, "forms that DFT began to relax": 9}, "other_forms": [{"form": "[Sc(C₄H₄O₆)(H₂O)₅]⁺", "spin": "singlet", "shape": "square antiprismatic", "donors": {"carboxyl O of C₄H₄O₆": 2, "alcohol OH of C₄H₄O₆": 1, "H₂O": 5}, "the_ligands'_movable_protons_are_on": {"alcohol O, bound to the centre": 1, "alcohol O": 1}, "free_energy_above_it_with_no_outer_waters_kJ_per_mol": {"ωB97M-V": 13.6, "PBE0-D3(BJ)": 19.1, "r²SCAN-D4": 13.0, "LC-ωPBE-D3(BJ)": 20.5}}, {"form": "[Sc(C₄H₄O₆)(H₂O)₃]⁺", "spin": "singlet", "shape": "octahedral", "donors": {"carboxyl O of C₄H₄O₆": 2, "alcohol OH of C₄H₄O₆": 1, "H₂O": 3}, "the_ligands'_movable_protons_are_on": {"alcohol O, bound to the centre": 1, "alcohol O": 1}, "free_energy_above_it_with_no_outer_waters_kJ_per_mol": {"ωB97M-V": 13.9, "PBE0-D3(BJ)": 7.1, "r²SCAN-D4": 15.5, "LC-ωPBE-D3(BJ)": 6.4}}], "B3LYP-D4_harmonic_wavenumbers_cm⁻¹": "63i 21 56 63 77 82 109 117 141 147 159 168 190 196 199 222 230 242 260 272 282 285 303 313 321 337 340 368 375 380 387 407 442 496 512 531 553 560 569 609 641 729 770 864 878 970 1044 1066 1126 1196 1229 1301 1316 1329 1370 1404 1432 1564 1566 1569 1598 1658 1680 3013 3128 3668 3742 3744 3746 3748 3752 3821 3825 3826 3834", "B3LYP-D4_atoms_Å": "Sc 0.000 0.000 0.000; O -0.934 -0.497 -1.843; C -1.341 -1.692 -2.101; O -1.754 -2.085 -3.194; C -1.235 -2.654 -0.907; O -1.259 -1.879 0.297; C 0.087 -3.454 -0.901; O 0.034 -4.466 -1.874; C 1.346 -2.585 -1.081; O 1.371 -1.455 -0.462; O 2.266 -3.024 -1.774; H -2.068 -3.369 -0.914; H 0.168 -3.888 0.114; O -0.015 -0.445 2.166; O 1.663 1.165 0.899; O -1.777 1.136 0.561; O 0.429 1.655 -1.386; H -2.178 -1.674 0.540; H 0.918 -4.504 -2.286; H -0.602 -1.142 2.504; H -0.004 0.258 2.835; H 2.148 0.786 1.651; H 2.331 1.580 0.330; H -2.042 1.318 1.476; H -2.191 1.810 -0.002; H -0.114 1.688 -2.190; H 0.576 2.572 -1.101", "forms_compared_with_outer_waters": {"about": "Each is from its own search, and as DFT left it. Their free energies are by ωB97M-V and the learned potential's vibrations, and are unsure by about 10 kJ/mol. ", "forms": [{"form": "[Sc(C₄H₄O₆)(H₂O)₄]⁺", "spin": "singlet", "shape": "pentagonal bipyramidal", "donors": {"carboxyl O of C₄H₄O₆": 2, "alcohol OH of C₄H₄O₆": 1, "H₂O": 4}, "the_ligands'_movable_protons_are_on": {"alcohol O, bound to the centre": 1, "alcohol O": 1}, "free_energy_kJ_per_mol": 0}, {"form": "[Sc(C₄H₄O₆)(H₂O)₅]⁺", "spin": "singlet", "shape": "square antiprismatic", "donors": {"carboxyl O of C₄H₄O₆": 2, "alcohol OH of C₄H₄O₆": 1, "H₂O": 5}, "the_ligands'_movable_protons_are_on": {"alcohol O, bound to the centre": 1, "alcohol O": 1}, "free_energy_kJ_per_mol": 5}]}, "its_clusters_with_outer_waters": [{"hydrogen_bonds_given_to_the_outer_waters": 7, "hydrogen_bonds_taken_from_them": 4, "ωB97M-V_charge_on_them_e": 0.43, "B3LYP-D4_bonds_to_the_centre_Å": {"carboxyl O of C₄H₄O₆": [2.091, 2.171], "alcohol OH of C₄H₄O₆": [2.278], "H₂O": [2.127, 2.178, 2.228, 2.246]}, "ωB97M-V_chemical_potential_less_that_with_no_outer_waters_kJ_per_mol": -26.7}], "the_first_cluster's_B3LYP-D4_atoms_Å": "Sc 0.000 0.000 0.000; O -0.558 -0.557 -2.023; C -0.960 -1.751 -2.291; O -1.100 -2.216 -3.426; C -1.237 -2.607 -1.045; O -1.473 -1.738 0.055; C -0.048 -3.516 -0.665; O 0.010 -4.623 -1.530; C 1.309 -2.792 -0.622; O 1.336 -1.604 -0.119; O 2.301 -3.390 -1.047; H -2.110 -3.251 -1.221; H -0.246 -3.841 0.375; O -0.537 -0.391 2.145; O 1.418 1.131 1.294; O -1.687 1.375 0.101; O 0.994 1.400 -1.255; H -2.403 -1.364 -0.012; H 0.956 -4.785 -1.708; H -1.061 -1.204 2.224; H -1.091 0.330 2.543; H 1.494 0.829 2.212; H 2.330 1.391 0.990; H -1.939 1.625 1.030; H -1.595 2.223 -0.415; H 0.899 1.356 -2.237; H 1.478 2.232 -1.056; O -1.036 4.088 3.402; H -0.452 4.119 2.602; H -0.433 4.087 4.161; O 3.145 -0.032 -3.859; H 3.232 -0.899 -4.285; H 3.347 -0.192 -2.903; O 0.680 1.115 -3.927; H 0.071 0.421 -3.597; H 1.562 0.665 -4.004; O 0.468 3.829 -3.203; H 0.525 2.932 -3.603; H 0.333 4.443 -3.940; O -3.753 -0.493 -0.299; H -3.261 0.353 -0.231; H -4.388 -0.482 0.433; O -2.107 1.717 2.733; H -2.985 1.604 3.127; H -1.745 2.578 3.081; O -1.308 3.728 -1.103; H -2.072 4.302 -1.260; H -0.736 3.794 -1.908; O 0.420 3.896 1.092; H 0.675 2.956 1.193; H -0.265 3.889 0.385; O 2.282 3.855 -1.046; H 1.710 4.149 -0.306; H 1.770 4.034 -1.864; O 3.713 -0.443 -1.195; H 3.830 0.408 -0.714; H 2.917 -0.846 -0.789; O 5.754 -2.276 -0.826; H 5.288 -3.113 -0.678; H 5.031 -1.615 -0.945; O 3.775 1.914 0.257; H 3.465 2.688 -0.264; H 4.509 2.226 0.808"}], "run_times": ["a search by a learned potential (OrbMol-v2, with a cheap continuum), with single points by B3LYP-D4 in C-PCM water in PySCF, 2 runs (3 to 28 atoms): 18 to 490 s each on 8 vCPUs (AMD EPYC).", "relaxation of the likeliest forms by B3LYP-D4 in C-PCM water, in PySCF, 2 runs (14 to 28 atoms): 79 to 614 s each on 8 vCPUs (AMD EPYC).", "a search by a learned potential (OrbMol-v2, with a cheap continuum), with single points and forces by B3LYP-D4 in C-PCM water in PySCF (28 atoms): 324 s on 8 vCPUs (AMD EPYC).", "relaxation of the likeliest forms by B3LYP-D4 in C-PCM water, in PySCF (3 atoms): 17 s on 4 vCPUs (AMD EPYC).", "vibrations by B3LYP-D4 in C-PCM water, in PySCF (3 atoms): 5 s on 4 vCPUs (AMD EPYC).", "def2-TZVPD single points in PySCF, in four functionals in SMD water, and in ωB97M-V also in C-PCM and a vacuum, 6 runs (3 to 25 atoms): 11 to 797 s each on 4 vCPUs (AMD EPYC, Intel Xeon).", "vibrations by B3LYP-D4 in C-PCM water, in PySCF, 7 runs (14 to 30 atoms): 124 to 1,694 s each on 16 vCPUs (AMD EPYC, Intel Xeon).", "a search of outer waters by a learned potential (OrbMol-v2, with a cheap continuum), 9 runs (50 to 66 atoms): 739 to 1,810 s each on 32 vCPUs (AMD EPYC, Intel Xeon).", "relaxation with outer waters by B3LYP-D4 in C-PCM water, in PySCF, 7 runs (50 to 61 atoms): 775 to 1,165 s each on 16 vCPUs (AMD EPYC, Intel Xeon).", "def2-TZVPD single points in PySCF, in three functionals in SMD water, 6 runs (58 to 66 atoms): 650 to 1,250 s each on 32 vCPUs (AMD EPYC, Intel Xeon).", "vibrations with outer waters by B3LYP-D4 in C-PCM water, in PySCF, 14 runs (50 to 63 atoms): 1,319 to 3,547 s each on 32 vCPUs (AMD EPYC, Intel Xeon).", "a search by a learned potential (OrbMol-v2, with a cheap continuum), with single points by B3LYP-D4 in C-PCM water in PySCF (14 atoms): 129 s on 16 vCPUs (AMD EPYC).", "def2-TZVPD single points in PySCF, in three functionals in SMD water, 3 runs (50 atoms): 1,059 to 1,261 s each on 16 vCPUs (AMD EPYC, Intel Xeon).", "a search by a learned potential (OrbMol-v2, with a cheap continuum), with single points and forces by B3LYP-D4 in C-PCM water in PySCF (36 atoms): 1,023 s on 16 vCPUs (AMD EPYC).", "relaxation of the likeliest forms by B3LYP-D4 in C-PCM water, in PySCF (33 atoms): 1,011 s on 16 vCPUs (Intel Xeon).", "def2-TZVPD single points in PySCF, in four functionals in SMD water, and in ωB97M-V also in C-PCM and a vacuum, 4 runs (24 to 33 atoms): 553 to 1,572 s each on 8 vCPUs (AMD EPYC, Intel Xeon).", "relaxation with outer waters by B3LYP-D4 in C-PCM water, in PySCF, 2 runs (63 to 66 atoms): 1,405 to 1,570 s each on 32 vCPUs (AMD EPYC)."]}